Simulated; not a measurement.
{"formula": "BaMg4Al", "space_group": "Pmma", "property": "Bader charges", "method": {"name": "r²SCAN, with Bader's analysis of the density", "program": "our DFT code", "known_error": "In our tests on over 100 crystals, our DFT code's and VASP's mean charges of an element differed by 0.01 e in the median, and by about 0.3 e at most, in perchlorates, where our DFT code's match a calculation with all the electrons."}, "notes": ["Sites are numbered by element in the order of the structure's list, and are given only where an element's atoms differ by 0.05 e or more.", "A Bader charge is not an oxidation state: in a salt it's usually smaller, and in an alloy it also counts how the atoms share the space.", "Our own script averages the atoms' charges, and gives any maximum of the density on a bond between two like atoms of a non-metal or metalloid to those atoms.", "Electrons between the atoms, as in an electride, count as an atom's unless the density has a maximum there."], "structure": {"cell": {"a": 8.629, "b": 4.668, "c": 8.343}, "sites": [["Ba", "2e", 0.25, 0, 0.3834], ["Mg", "2a", 0, 0, 0], ["Mg", "2f", 0.25, 0.5, 0.0369], ["Mg", "4j", 0.0639, 0.5, 0.7124], ["Al", "2e", 0.25, 0, 0.7948]], "relaxed_in": "r²SCAN", "starting_structure": "a calculated one from the Alexandria database"}, "values": {"mean_charges_e": {"Ba": 1.04, "Mg": 0.65, "Al": -3.64}, "charges_of_unlike_sites_e": {"Mg1": 1.1, "Mg2": 0.49, "Mg3": 0.51}, "mean_basin_volumes_Å3": {"Ba": 32.9, "Mg": 19.1, "Al": 58.8}}, "ground_state": {"method": "r²SCAN", "program": "our DFT code", "energy_above_hull_meV_per_atom": 53, "magnetic_order": "none"}, "run_times": {"this_property": ["Our DFT code, r²SCAN single point with Bader charges (12 atoms, 270 k-points): 12 s on 16 vCPUs (AMD EPYC)."]}}